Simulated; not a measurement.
{"formula": "TbHoCl6", "space_group": "C2", "property": "band gap", "method": {"name": "HSE06, without phonons or spin–orbit coupling", "program": "our DFT code"}, "notes": ["Real 4f levels can lie within the gap, and absorb light below it.", "Coordinates of k are in the reciprocal axes of the conventional cell.", "The remaining notes are on the crystal's structure and ground state.", "Tb and Ho are calculated as trivalent, with their 4f electrons held in the core, so those moments and levels are left out. Their PAW files are pslibrary's, regenerated with an added f projector that was set by agreement with VASP."], "structure": {"cell": {"a": 6.841, "b": 11.8, "c": 6.325, "beta": 110.97}, "sites": [["Tb", "2a", 0, 0, 0], ["Ho", "2a", 0, 0.6673, 0], ["Cl", "4c", 0.2198, 0.832, 0.2532], ["Cl", "4c", 0.2383, 0.6565, 0.7551], ["Cl", "4c", 0.2428, 0.0127, 0.7543]], "relaxed_in": "r²SCAN+rVV10", "starting_structure": "a calculated one from the Open Quantum Materials Database"}, "values": {"band_gap_eV": 5.95, "gap_type": "indirect", "valence_top_at": "Γ", "conduction_bottom_at": "zone-boundary point k = (0, 1, 0)", "least_direct_gap_eV": 6.08, "least_direct_gap_at": "zone-boundary point k = (0, 1, 0)"}, "ground_state": {"method": "r²SCAN+rVV10", "program": "our DFT code", "energy_above_hull_meV_per_atom": 31, "band_gap_eV": 5.08, "magnetic_order_without_4f_moments": "none"}, "notes_on_the_results": {"on_the_method": {"known_error": "In our tests on ten ionic halides to which it gave 4 to 6 eV, HSE06 was 1.1 to 2.6 eV narrower than the measured band gap."}}, "run_times": {"this_property": ["Our DFT code, HSE06 single point with band energies (8 atoms, 3×3×3 k-mesh, bands at 7 k-points): 94 s on 16 vCPUs (Intel Xeon)."]}}